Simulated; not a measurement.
{"formula": "Sr(PF6)2", "space_group": "P-4m2", "property": "Raman spectrum", "method": {"name": "harmonic modes at Γ, from force constants by displacements in r²SCAN+rVV10, and Born charges and Raman tensors by perturbation theory in r²SCAN, with Placzek's formula for a powder's areas at 532 nm and 300 K, off resonance", "program": "The DFT code, with our own scripts for the modes, their symmetries and their areas", "known_error": "In our tests on 40 insulators, half of 110 measured Raman lines were met within 1.4%, and nine in ten within 7%; the line of largest area was the one that is measured strongest in 8 of 10 crystals (whose spectra we took from memory), and no efficiency was set against a measured one."}, "notes": ["Strongest means of largest area. Widths aren't calculated, and a narrow line may stand taller.", "Only a few kinds of bond are examined in naming a mode's motion, so it may also stretch others.", "Stability away from Γ wasn't calculated.", "The remaining notes are on the crystal's structure and ground state.", "The gap of a halide in r²SCAN+rVV10 is typically 25 to 35% too narrow, by our tests."], "caution": "Some of these results are doubtful; see the notes after them.", "values": {"lines_allowed_by_symmetry": 27, "strongest_line_cm-1": 716, "strongest_line_percent_of_area": 56, "strongest_line_efficiency_1e-9_per_cm_per_sr": 24, "total_efficiency_1e-9_per_cm_per_sr": 42, "lines": [{"frequency_cm-1": 20, "symmetry": "E", "area_percent_of_strongest": null, "kinetic_energy_and_motion": "F 89%; turns PF₆ groups"}, {"frequency_cm-1": 72, "symmetry": "B1", "area_percent_of_strongest": 1, "kinetic_energy_and_motion": "F 100%; turns PF₆ groups"}, {"frequency_cm-1": 75, "symmetry": "E", "area_percent_of_strongest": 2, "kinetic_energy_and_motion": "F 77%; shifts PF₆ groups"}, {"frequency_cm-1": 106, "symmetry": "E", "area_percent_of_strongest": "<1", "kinetic_energy_and_motion": "F 98%; turns PF₆ groups"}, {"frequency_cm-1": 112, "symmetry": "A1", "area_percent_of_strongest": 12, "kinetic_energy_and_motion": "F 76%, P 24%; shifts PF₆ groups"}, {"frequency_cm-1": 147, "symmetry": "E", "area_percent_of_strongest": 5, "kinetic_energy_and_motion": "Sr 62%, F 33%"}, {"frequency_cm-1": 166, "symmetry": "B2", "area_percent_of_strongest": 1, "kinetic_energy_and_motion": "Sr 76%, F 18%"}, {"frequency_cm-1": 298, "symmetry": "E", "area_percent_of_strongest": "<1", "kinetic_energy_and_motion": "F 100%; bends PF₆ groups"}, {"frequency_cm-1": 316, "symmetry": "B1", "area_percent_of_strongest": "<1", "kinetic_energy_and_motion": "F 100%; bends PF₆ groups"}, {"frequency_cm-1": 329, "symmetry": "E", "area_percent_of_strongest": "<1", "kinetic_energy_and_motion": "F 100%; bends PF₆ groups"}, {"frequency_cm-1": 460, "symmetry": "E", "area_percent_of_strongest": 4, "kinetic_energy_and_motion": "F 100%; bends PF₆ groups"}, {"frequency_cm-1": 472, "symmetry": "A1", "area_percent_of_strongest": 1, "kinetic_energy_and_motion": "F 98%; bends PF₆ groups"}, {"frequency_cm-1": 472, "symmetry": "B2", "area_percent_of_strongest": 6, "kinetic_energy_and_motion": "F 98%; bends PF₆ groups"}, {"frequency_cm-1": 474, "symmetry": "E", "area_percent_of_strongest": 18, "kinetic_energy_and_motion": "F 100%; bends PF₆ groups"}, {"frequency_cm-1": 502, "symmetry": "A1", "area_percent_of_strongest": 4, "kinetic_energy_and_motion": "F 99%; stretches P–F antisymmetrically"}, {"frequency_cm-1": 531, "symmetry": "B2", "area_percent_of_strongest": 2, "kinetic_energy_and_motion": "F 91%; stretches P–F antisymmetrically"}, {"frequency_cm-1": 537, "symmetry": "E", "area_percent_of_strongest": "<1", "kinetic_energy_and_motion": "F 83%, P 17%; bends PF₆ groups"}, {"frequency_cm-1": 548, "symmetry": "B2", "area_percent_of_strongest": "<1", "kinetic_energy_and_motion": "F 81%, P 19%; bends PF₆ groups"}, {"frequency_cm-1": 558, "symmetry": "E", "area_percent_of_strongest": "<1", "kinetic_energy_and_motion": "F 80%, P 20%; bends PF₆ groups"}, {"frequency_cm-1": 559, "symmetry": "B1", "area_percent_of_strongest": 6, "kinetic_energy_and_motion": "F 100%; stretches P–F antisymmetrically"}, {"frequency_cm-1": 560, "symmetry": "A1", "area_percent_of_strongest": "<1", "kinetic_energy_and_motion": "F 83%, P 17%; bends PF₆ groups"}, {"frequency_cm-1": 710, "symmetry": "B2", "area_percent_of_strongest": "<1", "kinetic_energy_and_motion": "F 97%; stretches P–F"}, {"frequency_cm-1": 716, "symmetry": "A1", "area_percent_of_strongest": 100, "kinetic_energy_and_motion": "F 96%; stretches P–F symmetrically"}, {"frequency_cm-1": 815, "symmetry": "E", "area_percent_of_strongest": "<1", "kinetic_energy_and_motion": "P 58%, F 42%; stretches P–F antisymmetrically"}, {"frequency_cm-1": 832, "symmetry": "E", "area_percent_of_strongest": "<1", "kinetic_energy_and_motion": "P 60%, F 40%; stretches P–F antisymmetrically"}, {"frequency_cm-1": 899, "symmetry": "B2", "area_percent_of_strongest": "<1", "kinetic_energy_and_motion": "F 54%, P 46%; stretches P–F antisymmetrically"}, {"frequency_cm-1": 923, "symmetry": "A1", "area_percent_of_strongest": 11, "kinetic_energy_and_motion": "P 51%, F 49%; stretches P–F antisymmetrically"}], "optical_modes_by_where_symmetry_allows_them": {"Raman": "6A1 + 3B1", "Raman and infrared": "6B2 + 12E", "neither Raman nor infrared": "3A2"}, "mean_electronic_permittivity": 1.83}, "structure": {"cell": {"a": 5.287, "c": 7.304}, "sites": [["Sr", "1a", 0, 0, 0], ["P", "2g", 0, 0.5, 0.2646], ["F", "2g", 0, 0.5, 0.0315], ["F", "2g", 0, 0.5, 0.4773], ["F", "8l", 0.2143, 0.2824, 0.2514]], "relaxed_in": "r²SCAN+rVV10", "starting_structure": "a calculated one, made by putting other elements into a structure from the Materials Project or the Crystallography Open Database and relaxing it with the learned potential PET-OMat"}, "ground_state": {"method": "r²SCAN+rVV10", "program": "dft", "energy_above_hull_meV_per_atom": 3, "magnetic_order": "none"}, "notes_on_the_results": {"notes": ["Its lines under 50 cm⁻¹ aren't counted among the strongest, in the shares or in the efficiencies. They lie close to the laser's own line, and their areas go nearly as the inverse square of an unsure frequency. As calculated, and in percent of the strongest line above 50 cm⁻¹, the area is 26 at 20 cm⁻¹.", "In the vibration at 716 cm⁻¹, with the largest move of an atom taken as 0.1 Å, the first-order changes of length include +0.01 to +0.11 Å for P–F (1.55 to 1.70 Å long, and changing most at 1.70).", "For the three strongest lines above 50 cm⁻¹, the sites with at least 15% of the kinetic energy are: F3 (79%) in the A1 line at 716 cm⁻¹; F3 (50%), F1 (25%) and F2 (25%) in the E line at 474 cm⁻¹; F3 (51%) and P (24%) in the A1 line at 112 cm⁻¹. An element's sites are numbered in the structure's order.", "The polar mode at 20 cm⁻¹ is so soft that a small error in the forces would move it far.", "Polar modes are given at their transverse frequencies, with only the Raman area that is scattered within about 15 cm⁻¹ of those. Their longitudinal and oblique waves scatter at other frequencies, up to 970 cm⁻¹, and are left out of the lines, the total and the shares."]}, "run_times": {"this_property": ["r²SCAN+rVV10 finite-difference Γ-point phonons with their ground state (15 atoms, 54 k-points): 35 s on 16 vCPUs (AMD EPYC).", "r²SCAN DFPT permittivity and Born charges with their ground state (15 atoms, 54 k-points, further k-points of its own for the field's response): 12 s on 16 vCPUs (AMD EPYC).", "r²SCAN DFPT Raman tensors and χ⁽²⁾ with their ground state (15 atoms, 3×3×3 k-mesh, 48-point k-mesh for the density and further k-points of its own for the field's response): 18 s on 16 vCPUs (AMD EPYC).", "Together these used 17 vCPU-minutes."]}}